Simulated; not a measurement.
{"formula": "Ce4N2Se3", "space_group": "C2/c", "property": "magnetic moments under pressure", "method": {"name": "r²SCAN, from cells of slightly less and more volume with the shape and atoms relaxed, at 0 K", "program": "dft", "known_error": "In our tests of r²SCAN on three strongly magnetic metals, the net moment's fall with pressure was within 12% of the measured one in two of them, but three times too small in YFe₂, and in 29 crystals whose d ln m/d ln V was 1 or more, another meta-GGA found no magnetic order in half, and typically differed by a factor of two in the rest."}, "notes": ["The remaining notes are on the crystal's structure and ground state.", "r²SCAN leaves the 4f electron of trivalent Ce at the Fermi level, which can make an insulator a metal. A partly filled 4f shell has several states in r²SCAN, and a calculation can end in one that is up to 0.1 eV per atom above the lowest.", "r²SCAN can give a metal moments that are too large, or that the real one lacks, and can choose the wrong order."], "caution": "Some of these results are doubtful; see the notes after them.", "values": {"log_moment_slope_with_log_volume": null, "hydrostatic_bulk_modulus_GPa": null}, "structure": {"cell": {"a": 13.172, "b": 10.21, "c": 6.511, "beta": 90.3}, "sites": [["Ce", "8f", 0.1257, 0.1815, 0.0285], ["Ce", "8f", 0.1648, 0.4239, 0.5757], ["N", "8f", 0.2056, 0.3749, 0.9168], ["Se", "4e", 0, 0.4021, 0.25], ["Se", "8f", 0.117, 0.1313, 0.5385]], "relaxed_in": "r²SCAN", "starting_structure": "a calculated one from the Materials Project"}, "ground_state": {"method": "r²SCAN", "program": "dft", "energy_above_hull_meV_per_atom": 0, "magnetic_order": "ferromagnetic", "kind_of_order_is_decided_in_this_method": false}, "notes_on_the_results": {"notes": ["Under pressure the energy jumps in a strained cell, as it does where the electrons end in another state, so the numbers that follow may be far off, and don't count as results. With 2% less and more volume (steps of 0.02 in ln V), and the shape and atoms relaxed, in the same magnetic order, the pressure changes by +1.36 and −1.18 GPa, which is a bulk modulus of 63.4 GPa. Each 1% of volume changes a by 0.28%, b by 0.29% and c by 0.43%, and the angles too. The integral of the spin density's size, which is 0.49 μB per atom, changes by −0.39% when squeezed and by +0.24% when stretched, so d ln m/d ln V is 0.16. The net moment doesn't change.", "Its elastic constants didn't settle whether the structure is mechanically stable, and these results are for it with its symmetry kept.", "The remaining notes are on the crystal's structure and ground state.", "The magnetic order is undecided, since the lowest states are too close to rank with confidence.", "The ground state's bands, in r²SCAN, touch or overlap only slightly, and that functional can close a real gap."]}, "run_times": {"this_property": ["r²SCAN relaxation in a fixed cell, with its SCF unconverged, 9 runs (18 atoms, 200 k-points, spin-polarised): 6.5 to 9.5 min each on 16 vCPUs (AMD EPYC), summing to 66 min.", "r²SCAN relaxation in a fixed cell, 9 runs (18 atoms, 200 k-points, spin-polarised): from 35 min (3 steps) to 65 min (6 steps) on 32 vCPUs, summing to 7.4 h.", "Together these used 254 vCPU-hours."]}}